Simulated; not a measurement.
{"step": "BH3* + Cl* → BH2* + HCl*", "face": "W(110)", "about": "Part of a network of reactions for the thermal atomic layer deposition of W on itself. The slab was cut from the crystal at rev-vdW-DF2's lattice (a = 3.172 Å), and is 6.7 Å thick, with its lowest 50% of atoms held. In rev-vdW-DF2's tests of this slab with Cl, CO and an adatom, a finer k-mesh than the energies' moved an energy of adsorption by up to 0.04 eV (2.1%), a wider cell (where the site was the same) by 0.010 eV (0.5%), and more held layers by 0.02 eV (0.8%), where the percentages are of those energies' mean size.", "method": "Plane-wave PAW DFT in our DFT code. rev-vdW-DF2 made the structures and vibrations, from starts that learned potentials proposed, and r²SCAN+rVV10, optB88-vdW and RPBE are single points on those structures. optB88-vdW is close kin to rev-vdW-DF2, so their agreement shows little, and RPBE has no dispersion, so it binds large fragments too weakly. A star marks what is adsorbed. Each fragment is alone in its cell on a clean face, where a film that grows is crowded and rough. Energies are electronic, with no zero-point energy unless they say so. The slab is W64, with its lowest 32 atoms held, in a cell of 1.14 nm² by 22.5 Å, with a dipole correction. Its k-mesh is 3×3 for structures and 3×3 for energies, which are extrapolated from a Gaussian smearing of 0.2 eV. Each energy had a search for lower electronic states. rev-vdW-DF2's also tested for a magnet, and the other methods have spin only where it found one. Wavenumbers are with the slab held still, so by the reduced mass the stretch of a bond to one of its atoms is too low, by up to about half where that atom is much the lighter. Reactants and products are each at their lowest found, and apart, from runs that aren't among those timed here. Atoms count as bonded within 1.22 times the sum of their covalent radii plus 0.1 Å, and hollows of different stacking aren't told apart.", "search": "The learned potential PET-MAD began 36 scans and 80 guesses with the bonds half made, and refined the lowest, which it also tried at 24 other places. Another learned potential climbed from 32 copies of the lowest tops. DFT tried 3 of the lowest paths, and a lower one may exist. Moves between sites and conformers are taken to be faster than the step. One calculator jumped between all these structures, which is the likely cause of any warning on its trajectory's energy.", "known_errors": ["Against 15 barriers of small molecules on Ru, Rh, Ir and NiAl, derived from measurements (three are those of functionals that match molecular beams, one of them RPBE), the mean absolute error was 0.41 eV (46% of the mean size) in rev-vdW-DF2, 0.50 (55%) in r²SCAN+rVV10, 0.35 (39%) in optB88-vdW and 0.16 (18%) in RPBE. On average rev-vdW-DF2 put the 7 from the gas 0.56 eV (77%) too low, the 5 splittings on the surface 0.29 eV (31%) too low and the 3 recombinations 0.28 eV (22%) too high. In rev-vdW-DF2, 29 differences between them of over 0.2 eV (0.87 on average) were 58% off, and 86% had the right sign. So rev-vdW-DF2 missed our pass mark (0.2 eV and 25%, with differences under 50% off and 85% right in sign). RPBE met it. Trends between faces are barely tested. No measured case had a halogen, a precursor or a large ligand, or was on Mo or a silicide.", "A random 162 steps were searched again on PET-MAD alone, about three times as hard and from another seed. In rev-vdW-DF2 its top was over 0.1 eV lower (about 14% of a typical barrier) in 24, and that much higher in 11. Only 10 of the lower ones were converged saddles that lead to the products, and those were at most 0.5 eV lower.", "As a test of the program alone, VASP made r²SCAN+rVV10 single points on the same structures for 1099 steps of smaller fragments without spin. Its barriers differed from our DFT code's by a mean 0.004 eV (0.6% of their mean size), and by at most 0.03."], "outcome": "The top is a saddle that was converged on DFT's forces, with a negative curvature along its mode. DFT relaxations from its two sides gave the structures before and after it. Those could stop at 0.05 eV/Å, so either may be a shelf and no true minimum.", "top_above_the_reactants_eV": {"rev-vdW-DF2": 2.32, "r²SCAN+rVV10": 2.47, "optB88-vdW": 2.31, "RPBE": 2.1, "range": "0.37 eV, 16% of their mean size (0.16 eV without RPBE)"}, "reaction_energy_eV": {"rev-vdW-DF2": 2.15, "r²SCAN+rVV10": 2.25, "optB88-vdW": 2.13, "RPBE": 1.92, "range": "0.33 eV, 16% of their mean size (0.12 eV without RPBE)", "signs": "agree"}, "rates": {"about": "By transition-state theory, at kT/h over the highest in free energy of the top and the two sides, with no tunnelling, diffusion or count of equivalent paths. Where two fragments meet, a constant is per site, and is to be multiplied by both coverages. The adsorbate's atoms vibrate harmonically on a rigid slab, with imaginary modes and those under 50 cm⁻¹ raised to that, which understates the entropy of what is loosely bound.", "°C": [200, 300, 400], "forward": {"rev-vdW-DF2_zero_point_change_to_the_top_eV": -0.13, "rev-vdW-DF2_prefactor_over_the_top_at_300_°C_per_s": "3.7e+14", "log10_rate_constant_per_s": {"rev-vdW-DF2": [-8.9, -4.7, -1.7], "r²SCAN+rVV10": [-10.5, -5.9, -2.8], "optB88-vdW": [-8.8, -4.6, -1.6], "RPBE": [-6.6, -2.7, 0.0], "range": [3.9, 3.2, 2.8], "range_without_RPBE": [1.7, 1.3, 1.2]}}, "backward": {"rev-vdW-DF2_zero_point_change_to_the_top_eV": -0.05, "rev-vdW-DF2_prefactor_over_the_top_at_300_°C_per_s": "3.2e+12", "log10_rate_constant_per_s": {"rev-vdW-DF2": [11.2, 11.4, 11.6], "r²SCAN+rVV10": [10.7, 11.0, 11.3], "optB88-vdW": [11.1, 11.4, 11.6], "RPBE": [11.1, 11.4, 11.5], "range": [0.5, 0.4, 0.3], "range_without_RPBE": [0.5, 0.4, 0.3]}}}, "in_rev-vdW-DF2": {"apart": {"BH3*": "B to 3 W; H to 1 W (×3)", "Cl*": "Cl to 3 W", "BH2*": "B to 4 W; H to 1 W (×2)", "HCl*": "Cl to 1 W"}, "along_the_path": {"before": {"eV_against_the_top_on_the_structures_mesh": -1.9, "parting_B1–H4_Å": 1.25, "forming_H4–Cl5_Å": 2.53, "bonded": "B to 3 W; H to 1 W (×3); Cl to 3 W"}, "top": {"eV_against_the_top_on_the_structures_mesh": 0.0, "parting_B1–H4_Å": 1.98, "forming_H4–Cl5_Å": 1.38, "bonded": "B to 4 W; H to 1 W; Cl to 1 W"}, "after": {"eV_against_the_top_on_the_structures_mesh": -0.08, "parting_B1–H4_Å": 2.5, "forming_H4–Cl5_Å": 1.32, "bonded": "B to 4 W; H to 1 W; Cl to 1 W"}}, "at_the_top": {"bonds_to_the_slab_Å": {"B1–W(s)": [2.2, 2.28, 2.67, 2.69], "H3–W(s)": [1.93], "Cl5–W(s)": [2.84]}, "own_bonds_Å": {"B1–H2": 1.22, "B1–H3": 1.29, "H4–Cl5": 1.38}, "bader_charge_e": -0.85, "bader_charges_e": {"B1": 0.27, "H2": -0.52, "H3": -0.5, "H4": 0.28, "Cl5": -0.37}, "work_function_eV": {"clean": 5.02, "with_it": 4.84}, "d_band_centre_of_the_bonded_atoms_when_clean_eV": 0.0, "largest_move_of_a_slab_atom_Å": 0.09, "wavenumbers_cm-1": "262i 36 65 120 187 301 325 436 483 584 619 1323 1814 1921 2424", "structure_Å": "B1 0.00 0.00 1.56; H2 -0.27 -0.60 2.58; H3 0.70 1.01 1.93; H4 -1.70 0.60 2.39; Cl5 -2.69 1.46 2.79; W(s) -0.99 -1.35 0.02; W(s) -1.87 1.25 0.08; W(s) 1.76 -1.31 0.03; W(s) 0.89 1.31 0.03"}}, "run_times": ["a search for a fragment's poses with the learned potential PET-MAD (68 atoms): 71 s on 16 vCPUs (AMD EPYC).", "a search for a step's saddles with the learned potential PET-MAD (69 atoms): 2,757 s on 16 vCPUs (Intel Xeon).", "rev-vdW-DF2 search for a saddle and its ends in our DFT code, with the learned potential PET-MAD choosing the steps, 2 runs (69 atoms): 1,139 to 9,844 s each on 16 vCPUs (AMD EPYC, Intel Xeon).", "rev-vdW-DF2 relaxation of a slab in our DFT code (64 atoms): 78 s on 16 vCPUs (Intel Xeon).", "rev-vdW-DF2 single point on a slab in our DFT code, with a search for lower electronic states, 3 runs (64 to 69 atoms): 35 to 337 s each on 16 vCPUs (AMD EPYC).", "r²SCAN+rVV10 single point on a slab in our DFT code, with a search for lower electronic states, 2 runs (64 to 69 atoms): 122 to 196 s each on 16 vCPUs (AMD EPYC, Intel Xeon).", "optB88-vdW single point on a slab in our DFT code, with a search for lower electronic states, 2 runs (64 to 69 atoms): 75 to 83 s each on 16 vCPUs (AMD EPYC).", "RPBE single point on a slab in our DFT code, with a search for lower electronic states, 2 runs (64 to 69 atoms): 36 to 59 s each on 16 vCPUs (AMD EPYC, Intel Xeon).", "searches for saddles and their ends with a learned potential, and not DFT (69 atoms): 24 s on one shared H100.", "rev-vdW-DF2 force constants of an adsorbate by finite differences in our DFT code (69 atoms): 950 s on 16 vCPUs (Intel Xeon)."]}